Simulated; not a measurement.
{"formula": "AgV3O8", "space_group": "P2_1/m", "property": "large polarons", "method": {"name": "r²SCAN, by Fröhlich's model and Feynman's solution of it, from the band masses, the Born charges and the vibrations at Γ", "program": "dft", "known_error": "In our tests on six simple semiconductors and halides, the electrons' coupling lay within 20% of the value that follows from measurements in five (listed by Devreese, arXiv:cond-mat/0004497) and was half of it in CuCl (whose measured phonon we took from memory), and holes, edges of d or f bands and compounds of Pb, Bi or Po weren't tested."}, "notes": ["Masses are in electron masses, at the polar phonons' energy from each band edge, and α is the Fröhlich coupling. The model leaves out short-range forces, which can trap a carrier whatever its α.", "Here k is in the reciprocal vectors of the cell that is given.", "The remaining notes are on the crystal's structure and ground state.", "r²SCAN puts Cu's and Ag's filled d levels too high, so such a compound's gap is typically 0.8 to 1.5 eV too narrow, and can close."], "caution": "Some of these results are doubtful; see the notes after them.", "values": {"electron_frohlich_coupling": null, "electron_polaron_binding_meV": null, "electron_polaron_mass_m_e": null, "hole_frohlich_coupling": null, "hole_polaron_binding_meV": null, "hole_polaron_mass_m_e": null, "mean_longitudinal_polar_phonon_meV": null}, "structure": {"cell": {"a": 7.245, "b": 3.559, "c": 12.131, "beta": 107.24}, "sites": [["Ag", "2e", 0.1879, 0.25, 0.184], ["V", "2e", 0.6839, 0.25, 0.042], ["V", "2e", 0.7395, 0.25, 0.3078], ["V", "2e", 0.8819, 0.25, 0.5766], ["O", "2e", 0.0456, 0.25, 0.4293], ["O", "2e", 0.1772, 0.25, 0.6742], ["O", "2e", 0.3983, 0.25, 0.9592], ["O", "2e", 0.524, 0.25, 0.2218], ["O", "2e", 0.6914, 0.25, 0.4484], ["O", "2e", 0.7823, 0.25, 0.6794], ["O", "2e", 0.8024, 0.25, 0.9473], ["O", "2e", 0.855, 0.25, 0.1752]], "relaxed_in": "r²SCAN", "starting_structure": "a calculated one from the Materials Project"}, "ground_state": {"method": "r²SCAN", "program": "dft", "energy_above_hull_meV_per_atom": 0, "magnetic_order": "none"}, "notes_on_the_results": {"notes": ["A vibration at Γ is imaginary, at 24i cm⁻¹, so the crystal would distort. That vibration's kinetic energy is 76% V and 22% O.", "ε∞ is 6.14. What follows is for the undistorted crystal, and leaves out any vibration that stays imaginary with the long wave's own field. By the others, 1/ε∞ − 1/ε₀, as a mean over directions, is 0.143. The longitudinal polar modes that screen most lie between 8 and 104 meV. One mean stands for them only roughly. Of all this, only ε∞ counts as a value.", "Electrons, at the zone-boundary point k = (0, 0, 0.5): the conductivity mass is 2.2, and α uses ⟨√m⟩² = 3.9. Summed over the polar modes, α is 5.58, and with a mean phonon of 40 meV the length √(ħ/2mω) is 4.9 Å. The polaron is bound by 250 meV, and its mass is 170. With the band's anisotropy, the coupling is taken to add to the polaron's mass as α = 9.39 would in a round band. By direction and band, the masses run from about 0.86 to 25 or more, so one mass stands for them only roughly. The polaron's binding and mass are unsure, since so strongly coupled a carrier may well trap itself and hop, which a large polaron's model doesn't describe. None of these numbers for the electrons counts as a value, since the crystal would distort.", "Holes, at a point near k = (0.5, 0.19, 0): the conductivity mass is 4.2, and α uses ⟨√m⟩² = 5.5. Summed over the polar modes, α is 6.48, and with a mean phonon of 46 meV the length √(ħ/2mω) is 3.9 Å. The polaron is bound by 335 meV, and its mass is 190. With the band's anisotropy, the coupling is taken to add to the polaron's mass as α = 8.49 would in a round band. By direction and band, the masses run from about 2.3 to 26 or more, so one mass stands for them only roughly. The polaron's binding and mass are unsure, since so strongly coupled a carrier may well trap itself and hop, which a large polaron's model doesn't describe. None of these numbers for the holes counts as a value, since the crystal would distort, and since in r²SCAN another valley at a point near k = (0.5, 0.41, 0), or a flat stretch of the band, lies within 0.05 eV of their edge, and the model leaves that out.", "With so narrow a calculated gap, ε∞ and a light band's mass can be far off, and the polarons' values with them."]}, "run_times": {"this_property": ["r²SCAN DFPT Γ-point phonons, permittivity and Born charges with their ground state (24 atoms, 72 k-points, further k-points of its own for the field's response): 8 s on one H100 GPU.", "r²SCAN DFPT Γ-point phonons with their ground state (24 atoms, 336 k-points): 11 s on one H100 GPU.", "r²SCAN single point with band energies, 6 runs (24 atoms, 72 k-points): from 12 s (bands at 10 k-points) to 43 s (bands at 197 k-points) on 16 vCPUs, summing to 2.1 min.", "r²SCAN single point with band energies (24 atoms, 72 k-points, bands at 1 k-point): 28 s on 4 vCPUs (Intel Xeon).", "Together these used 35 vCPU-minutes and 19 s of an H100."]}}